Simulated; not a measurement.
{"formula": "Bi6SnO12", "space_group": "R-3", "property": "relaxed structure and formation energy", "method": {"name": "r²SCAN", "program": "dft", "known_error": "On oxides and halides in our tests, it missed measured formation enthalpies by 0.07 eV per atom and volumes by 1% on average. Its competing phases and elements may have used any of our builds. Put on one zero, their energies agreed within 0.13 meV per atom in nine of ten, but about one magnetic run in fifty ended in another state."}, "notes": ["A learned potential took the relaxation's first steps, and DFT finished it. No distortion of lower symmetry was looked for, except any that an order of spins or orbitals brings, so the crystal may be unstable against one.", "The values with spin–orbit coupling rest on a further run, with no atom moved and the spins started along c. All the others leave it out. In our tests on four compounds of Pb, formation energies lay 0.12 eV per atom below measured enthalpies on average without the coupling, and 0.03 below with it.", "The hull is built from a list of measured and predicted phases of these elements, in the same method. Most of those were relaxed by a learned potential and then loosely by DFT, which in a few left the potential's cell as it was.", "Without spin–orbit coupling, which lowers free atoms of Tl, Pb, Bi and Po, the cohesive energy is too high.", "The states at the Fermi level are averaged over about 0.1 eV.", "A label such as O1 counts that element's sites, in the structure's order.", "The formation energy is relative to rhombohedral Bi, grey Sn and O₂ molecules.", "Our list of phases has no other structure of this formula, so none was compared.", "Without a U, r²SCAN can turn an insulating oxide or halide with moments into a metal.", "r²SCAN can give a metal moments that are too large, or that the real one lacks, and can choose the wrong order."], "caution": "Some of these results are doubtful; see the notes after them.", "structure": {"cell": {"a": 10.21, "c": 9.534}, "sites": [["Bi", "18f", 0.0478, 0.2482, 0.6634], ["Sn", "3a", 0, 0, 0], ["O", "18f", 0.0387, 0.2078, 0.385], ["O", "18f", 0.0458, 0.1911, 0.8851]], "relaxed_in": "r²SCAN", "before_relaxation": {"source": "a calculated one from the Alexandria database", "space_group": "R-3", "cell": {"a": 10.277, "c": 9.606}, "sites": [["Bi", "18f", 0.0479, 0.2539, 0.6571], ["Sn", "3a", 0, 0, 0], ["O", "18f", 0.0383, 0.2147, 0.3919], ["O", "18f", 0.0425, 0.1941, 0.888]]}}, "values": {"formation_energy_eV_per_atom": -1.239, "energy_above_hull_meV_per_atom": 96, "cohesive_energy_eV_per_atom": 3.93, "band_gap_eV": 0.0, "states_at_fermi_level_per_eV_per_atom": 0.44, "unenhanced_sommerfeld_coefficient_mJ_per_K2_per_mol_of_atoms": 1.04, "density_g_per_cm3": 9.06, "volume_Å3_per_atom": 15.1, "magnetic_order": "ferromagnetic", "kind_of_order_is_decided_in_this_method": false, "net_moment_μB_per_formula_unit": 1.87, "formation_energy_with_spin_orbit_eV_per_atom": -1.086, "band_gap_with_spin_orbit_eV": 0.0, "states_at_fermi_level_with_spin_orbit_per_eV_per_atom": 0.46, "dimensions_of_bonding": 3, "is_polar": false, "nearest_neighbours_Å": {"Sn–O": 2.08, "Bi–O": 2.19}, "neighbours": {"Bi": "7 O at 2.19 to 2.68 Å", "Sn": "6 O at 2.08 Å [SnO₆ octahedron, angles 85 to 95°]", "O1": "4 Bi at 2.20 to 2.68 Å", "O2": "1 Sn at 2.08 Å and 3 Bi (1 at 2.19, 1 at 2.64 and 1 at 2.67 Å)"}, "shortest_distances_of_other_pairs_Å": {"Bi–Sn": 3.78, "Bi–Bi": 3.78}, "lowest_mixture_of_other_formulas": [{"formula": "Bi4O7", "space_group": "P-1", "share_of_atoms": 0.579, "formation_energy_eV_per_atom": -1.197, "structure_is_from": "the Materials Project"}, {"formula": "Bi2Sn2O7", "space_group": "Cc", "share_of_atoms": 0.289, "formation_energy_eV_per_atom": -1.634, "structure_is_from": "OQMD"}, {"formula": "Bi2O3", "space_group": "P2_1/c", "share_of_atoms": 0.132, "formation_energy_eV_per_atom": -1.284, "structure_is_from": "the Materials Project"}], "energy_above_that_mixture_meV_per_atom": 96}, "notes_on_the_results": {"notes": ["Through its 7 O, Bi shares edges with 8 Bi and 1 Sn, and corners with 2 Bi and 1 Sn. Through its 6 O, Sn shares edges with 6 Bi, and corners with 6 Bi.", "The magnetic order is undecided, since the lowest states are too close to rank with confidence.", "Its Fermi level lies about 0.4 eV below a gap of about 2.8 eV, with 2 holes between them for every 19 atoms.", "By the formula's charges, its Bi has a partly filled s shell, so in the real crystal those ions may split into two valences, and have no moments. In our tests the lowest forms of BaBiO₃, SrBiO₃ and BiO₂ had two Bi sites and no moments."]}, "run_times": {"relaxation_and_ground_state": ["The learned potential PET-MAD, first guess at the structure, which DFT may not use (19 atoms): 13 s on 4 vCPUs (Intel Xeon).", "r²SCAN single point, 14 runs: from 6 s (19 atoms, 81 k-points, light settings) to 88 s (19 atoms, 81 k-points, spin-polarised, light settings) on 4 vCPUs, summing to 6.7 min.", "r²SCAN single point, 2 runs (spin-polarised, light settings): 13 s (38 atoms, 50 k-points) and 32 s (19 atoms, 81 k-points) on 16 vCPUs (AMD EPYC).", "r²SCAN relaxation, 2 runs (19 atoms, 162 k-points): 45 s (6 steps) and 59 s (spin-polarised, 9 steps) on 4 vCPUs.", "r²SCAN single point with band energies, 3 runs (19 atoms, 325 k-points, spin-polarised): from 3 s (bands at 38 k-points) to 4 s (bands at 138 k-points) on one H100 GPU, summing to 11 s.", "r²SCAN single point with density of states (19 atoms, 81 k-points, 648-point k-mesh for the density of states, spin-polarised): 34 s on 16 vCPUs (AMD EPYC).", "r²SCAN+SOC single point with density of states (19 atoms, 81 k-points, 648-point k-mesh for the density of states): 3.5 min on 16 vCPUs (AMD EPYC).", "Together these used 1.8 vCPU-hours and 11 s of an H100."]}}